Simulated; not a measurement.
{"formula": "SrFeN3", "space_group": "Cmcm", "property": "quasiparticle band gap", "method": {"name": "G₀W₀ from HSE06, without phonons or spin–orbit coupling, but for the values that name the coupling", "program": "VASP 6.6.1", "known_error": "In our tests on 15 magnetic insulators of 3d metals, G₀W₀ from HSE06 was within 0.45 eV of the measured gap, mostly an optical one, in five of divalent manganese, and 0.8 to 1.8 eV too wide in the others, but in one more, which r²SCAN leaves nearly without a gap, it was 1.1 eV too narrow."}, "notes": ["HSE06 can open a false gap in a magnetic chalcogenide, pnictide or intermetallic compound of V, Cr, Fe, Co or Ni that is really a metal, or make a real gap far too wide: in one of our tests three times the measured one.", "VASP gives the quasiparticle levels, in the ground state's magnetic order, and our own scripts extrapolate them in k-points and basis and interpolate them between k-points.", "Coordinates of k are in the reciprocal axes of the conventional cell.", "The remaining notes are on the crystal's structure and ground state.", "r²SCAN can choose the wrong magnetic order, or give one to a crystal that really has none."], "caution": "The crystal's structure or ground state is in some doubt; see the notes after the results.", "values": {"band_gap_eV": 1.61, "gap_type": "indirect", "valence_top_at": "near k = (0.26, 0.99, 0)", "conduction_bottom_at": "Γ", "least_direct_gap_eV": 1.87, "least_direct_gap_at": "zone-boundary point k = (0, 1, 0)", "numerical_error_eV": 0.12, "band_gap_with_spin_orbit_eV": 1.61, "band_gap_in_HSE06_eV": 1.5, "quasiparticle_weight_at_valence_top": 0.74, "quasiparticle_weight_at_conduction_bottom": 0.72}, "structure": {"cell": {"a": 4.071, "b": 11.979, "c": 5.662}, "sites": [["Sr", "4c", 0, 0.3828, 0.25], ["Fe", "4c", 0, 0.0933, 0.25], ["N", "4a", 0, 0, 0], ["N", "8g", 0.1509, 0.6917, 0.25]], "relaxed_in": "r²SCAN", "starting_structure": "a calculated one from the Alexandria database"}, "ground_state": {"method": "r²SCAN", "program": "our DFT code", "energy_above_hull_meV_per_atom": 0, "band_gap_eV": 0.19, "magnetic_order": "antiferromagnetic"}, "notes_on_the_results": {"notes": ["By their charge within the atoms' spheres, at the nearest k-points that were calculated, the states at the top are 53% N p and 15% Fe d, and those at the bottom 60% Fe d. In these runs HSE06's own gap is 1.50 eV. The electrons' permittivity ε∞, in the RPA on HSE06's orbitals, is 6.0 on the finest mesh. The quasiparticles' weights Z are 0.74 at the top and 0.72 at the bottom.", "Convergence: meshes of 8, 15 and 36 k-points, with the screening and the empty bands cut off at 100 eV, put the two edge states 1.69 eV apart. Extrapolating the mesh changes that by 0.00 eV, and extrapolating the basis by −0.07 eV. These steps are numerical, and only their sum is G₀W₀'s gap. The basis's effect was found by G₀W₀ from r²SCAN+U on a coarse mesh, with cutoffs of up to 390 eV, and carried to these states by a fit on their orbitals. The gap's numerical error is about ±0.12 eV, mostly from the basis.", "With spin–orbit coupling and the spins along c, the gap is 1.61 eV. The shifts are those of like states in PBEsol+U, at the edges' k-points and others near them in energy. They are found in a fixed potential, so any reordering of the d orbitals is left out. Self-consistent r²SCAN+U was tried first, but didn't finish, or didn't reach this state or find its like levels.", "The remaining notes are on the crystal's structure and ground state.", "Calculated moments can open a gap as narrow as this crystal's in one that is really a metal, as r²SCAN's do in TaSe₂, though a real gap may also be wider."]}, "run_times": {"this_property": ["Our DFT code, r²SCAN single point with band energies (10 atoms, 320 k-points, bands at 11 k-points, spin-polarised): 34 s on 4 vCPUs (AMD EPYC).", "Our DFT code, HSE06 single point with band energies (10 atoms, 48 k-points, bands at 2 k-points, spin-polarised): 33 s on 16 vCPUs (AMD EPYC)."]}}